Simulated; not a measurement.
{"formula": "YPtAuZn", "space_group": "R3m", "property": "Bader charges", "method": {"name": "r²SCAN, with Bader's analysis of the density", "program": "our DFT code", "known_error": "In our tests on over 100 crystals, our DFT code's and VASP's mean charges of an element differed by 0.01 e in the median, and by about 0.3 e at most, in perchlorates, where our DFT code's match a calculation with all the electrons."}, "notes": ["A Bader charge is not an oxidation state: in a salt it's usually smaller, and in an alloy it also counts how the atoms share the space.", "Our own script averages the atoms' charges, and gives any maximum of the density on a bond between two like atoms of a non-metal or metalloid to those atoms.", "Electrons between the atoms, as in an electride, count as an atom's unless the density has a maximum there.", "The values leave out spin–orbit coupling."], "structure": {"cell": {"a": 4.436, "c": 13.709}, "sites": [["Y", "3a", 0, 0, 0], ["Pt", "3a", 0, 0, 0.2159], ["Au", "3a", 0, 0, 0.7822], ["Zn", "3a", 0, 0, 0.5219]], "relaxed_in": "r²SCAN", "starting_structure": "a calculated one from the Alexandria database"}, "values": {"mean_charges_e": {"Y": 1.83, "Pt": -1.28, "Au": -0.96, "Zn": 0.41}, "mean_basin_volumes_Å3": {"Y": 14.8, "Pt": 24.7, "Au": 24.8, "Zn": 13.6}}, "ground_state": {"method": "r²SCAN", "program": "our DFT code", "energy_above_hull_meV_per_atom": 71, "magnetic_order": "none"}, "run_times": {"this_property": ["Our DFT code, r²SCAN single point with Bader charges (4 atoms, 2,700 k-points): 34 s on 4 vCPUs (AMD EPYC)."]}}